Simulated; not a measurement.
{"material": "amorphous Zr₀.₉Ga₀.₁O₁.₉₅ on GaP", "family": "amorphous insulators on silicon, germanium and other cubic channels", "design": {"channel": "GaP", "host": "Zr", "guest": "Ga", "share": 0.1, "nitrogen": 0}, "what": "one cell of amorphous Zr₀.₉Ga₀.₁O₁.₉₅", "formula": "Ga4Zr31O68", "method": "Quenched from the melt with the learned potential PET-MAD, which also gave the vibrations, and relaxed with its cell in r²SCAN (our DFT code). The gap with vibrations is from one snapshot, so its difference from the gap at rest is noisy. A gap is at Γ. It passes over one filled level for every 20 anions, and up to as many empty ones that are spread over fewer than ten atoms. The optical permittivity is from r²SCAN in VASP.", "check_against_measurements": {"summary": "This method failed its check, against internal photoemission from one group on 12 channels and photoemission from seven groups on silicon. Between channels, a change in the insulator's conduction edge over the channel's valence edge was 0.68 eV off (root mean square), where 0.5 was allowed and predicting no change gives 0.70. A change of insulator was 0.69 eV off for electrons, against 0.64, and 0.87 for holes, against 0.92. Without silica, both were about twice as far off as predicting no change. Against internal photoemission, the conduction edges of insulators other than silica lay 0.5 eV too low on silicon, on average, and 0.5 eV too high on germanium. Barriers for holes were 0.7 eV too high on average, and Al₂O₃'s and HfO₂'s on silicon 0.9 to 2.3 eV too high. Nine of the alloy channels weren't compared, SiGe among them. The channel's gap, which the barrier for electrons subtracts, is unchecked, as are the density, the permittivity and the bonds.", "properties": {}}, "caveats": ["By our own rule, a cell is partly crystallised if its cations' strongest Bragg peak is over half a perfect crystal's. Glassy ones have 0.15 to 0.4 of it, and some lie between.", "The hybrid's gaps of these glasses can miss those of real films by about 2 eV either way. Silica's is 9.9 eV against a measured 8.9 (Afanas'ev and Stesmans, 2000)."], "quench_ps": 13.8, "partly_crystallised": false, "density_g_cm3": 5.195, "optical_permittivity_zz": 4.381, "gap_ev": {"r2scan": 4.075, "hse06": 5.166, "dielectric_dependent_pbe0": 5.73, "dielectric_dependent_pbe0_with_vibrations": 5.454}, "cations": {"Ga": {"anions_around": 4.75, "median_bond_angstrom": 1.894}, "Zr": {"anions_around": 6.355, "median_bond_angstrom": 2.131}}, "largest_force_left_ev_angstrom": 0.03, "structure_from_learned_potential": {"lattice_angstrom": [[11.037, 0.0, 0.0], [0.0, 11.037, 0.0], [0.0, 0.0, 11.037]], "sites_fractional": [["Ga", 0.4301, 0.2552, 0.6186], ["O", 0.4662, 0.5807, 0.8092], ["Zr", 0.9462, 0.2627, 0.5575], ["Zr", 0.7272, 0.7425, 0.1825], ["Zr", 0.8046, 0.9837, 0.387], ["Zr", 0.1232, 0.313, 0.8046], ["O", 0.7905, 0.4176, 0.7923], ["O", 0.1361, 0.7731, 0.3349], ["O", 0.1843, 0.7549, 0.8548], ["O", 0.3287, 0.9219, 0.1622], ["O", 0.1291, 0.8789, 0.0805], ["O", 0.5652, 0.6103, 0.0953], ["Zr", 0.8102, 0.5663, 0.6868], ["O", 0.6661, 0.6757, 0.6124], ["Zr", 0.3937, 0.4118, 0.8555], ["O", 0.253, 0.2927, 0.9479], ["O", 0.5993, 0.2446, 0.1379], ["Zr", 0.4723, 0.6884, 0.6548], ["O", 0.2078, 0.5112, 0.8083], ["Zr", 0.2791, 0.7824, 0.4715], ["Ga", 0.1787, 0.9171, 0.2481], ["Zr", 0.6192, 0.4256, 0.1312], ["O", 0.5171, 0.3554, 0.7194], ["O", 0.8796, 0.1533, 0.4178], ["O", 0.8132, 0.4034, 0.555], ["O", 0.5236, 0.5576, 0.4902], ["Zr", 0.1368, 0.5604, 0.6337], ["O", 0.5847, 0.2195, 0.5244], ["O", 0.3389, 0.0055, 0.8783], ["O", 0.0763, 0.9815, 0.8202], ["O", 0.0713, 0.3485, 0.1519], ["Zr", 0.2545, 0.3135, 0.1248], ["O", 0.99, 0.6278, 0.7462], ["O", 0.8644, 0.8953, 0.7476], ["Zr", 0.5713, 0.2503, 0.3427], ["Zr", 0.8213, 0.4778, 0.3873], ["O", 0.6565, 0.0863, 0.2936], ["O", 0.2651, 0.9559, 0.3998], ["O", 0.1712, 0.6029, 0.0957], ["Zr", 0.5636, 0.6934, 0.9268], ["Zr", 0.9495, 0.9027, 0.091], ["O", 0.6818, 0.965, 0.5171], ["Zr", 0.2739, 0.8714, 0.975], ["O", 0.9648, 0.7698, 0.9251], ["O", 0.0136, 0.2055, 0.9222], ["Zr", 0.0413, 0.8285, 0.7451], ["O", 0.1649, 0.5221, 0.4462], ["O", 0.7702, 0.2109, 0.943], ["O", 0.5691, 0.3779, 0.9398], ["O", 0.7186, 0.3556, 0.306], ["Zr", 0.7163, 0.1004, 0.1009], ["Zr", 0.4923, 0.9762, 0.2289], ["O", 0.5197, 0.8187, 0.7881], ["O", 0.6918, 0.5951, 0.301], ["O", 0.9463, 0.5971, 0.3042], ["O", 0.3644, 0.3124, 0.4698], ["O", 0.0279, 0.0039, 0.2462], ["Zr", 0.0895, 0.4978, 0.2815], ["O", 0.4706, 0.7915, 0.4914], ["O", 0.8948, 0.6164, 0.5278], ["O", 0.5786, 0.8201, 0.2736], ["Zr", 0.0841, 0.612, 0.9309], ["Zr", 0.9062, 0.327, 0.0229], ["O", 0.1072, 0.1952, 0.4564], ["O", 0.3553, 0.6597, 0.3203], ["O", 0.208, 0.1781, 0.2414], ["O", 0.8998, 0.7418, 0.1408], ["O", 0.5716, 0.1015, 0.7463], ["O", 0.5624, 0.007, 0.0734], ["Zr", 0.4262, 0.9785, 0.7298], ["O", 0.4923, 0.4162, 0.28], ["Zr", 0.9732, 0.7514, 0.429], ["Ga", 0.6678, 0.0989, 0.6078], ["O", 0.0517, 0.4018, 0.6453], ["Zr", 0.0183, 0.1918, 0.2831], ["O", 0.39, 0.7339, 0.0093], ["Zr", 0.2778, 0.1406, 0.4286], ["O", 0.9761, 0.3701, 0.3667], ["O", 0.7324, 0.6595, 0.8345], ["O", 0.3177, 0.6076, 0.5827], ["Zr", 0.372, 0.4932, 0.4171], ["O", 0.7925, 0.7891, 0.3699], ["O", 0.3278, 0.8428, 0.6477], ["Zr", 0.3575, 0.6043, 0.1431], ["O", 0.2965, 0.3077, 0.7257], ["O", 0.846, 0.9927, 0.9684], ["O", 0.1119, 0.7464, 0.5766], ["O", 0.8809, 0.1949, 0.1561], ["O", 0.7941, 0.9438, 0.1944], ["O", 0.2696, 0.45, 0.2492], ["O", 0.0354, 0.1831, 0.6967], ["Ga", 0.8042, 0.808, 0.879], ["O", 0.3641, 0.0985, 0.5943], ["O", 0.9477, 0.9162, 0.4873], ["Zr", 0.6683, 0.2937, 0.8098], ["O", 0.7926, 0.452, 0.0853], ["O", 0.4262, 0.1308, 0.3118], ["O", 0.0199, 0.4401, 0.924], ["Zr", 0.9212, 0.0842, 0.8161], ["O", 0.3807, 0.4501, 0.0484], ["O", 0.8046, 0.1708, 0.6813], ["Zr", 0.6239, 0.7125, 0.4336], ["O", 0.6912, 0.8034, 0.0065]]}, "structure_after_r2scan": {"lattice_angstrom": [[10.998, -0.038, -0.012], [-0.038, 11.047, -0.08], [-0.012, -0.08, 11.037]], "sites_fractional": [["Ga", 0.4285, 0.2548, 0.6201], ["O", 0.4684, 0.5806, 0.807], ["Zr", 0.9451, 0.2631, 0.5575], ["Zr", 0.731, 0.737, 0.1814], ["Zr", 0.8068, 0.9827, 0.3849], ["Zr", 0.1218, 0.3169, 0.8053], ["O", 0.7892, 0.4176, 0.7927], ["O", 0.135, 0.7696, 0.332], ["O", 0.1848, 0.7588, 0.8576], ["O", 0.3305, 0.9077, 0.1703], ["O", 0.1298, 0.8976, 0.0773], ["O", 0.5679, 0.6103, 0.094], ["Zr", 0.811, 0.5653, 0.6869], ["O", 0.6695, 0.6737, 0.6078], ["Zr", 0.3945, 0.4137, 0.8567], ["O", 0.251, 0.296, 0.9481], ["O", 0.5974, 0.244, 0.1389], ["Zr", 0.4727, 0.687, 0.6532], ["O", 0.2049, 0.5141, 0.8088], ["Zr", 0.2801, 0.7818, 0.4704], ["Ga", 0.1759, 0.9155, 0.2498], ["Zr", 0.6185, 0.4259, 0.1356], ["O", 0.5176, 0.3539, 0.7213], ["O", 0.8791, 0.1529, 0.4171], ["O", 0.8115, 0.403, 0.5553], ["O", 0.5189, 0.5599, 0.4904], ["Zr", 0.1341, 0.561, 0.6322], ["O", 0.5828, 0.2179, 0.5241], ["O", 0.3434, 0.0027, 0.8802], ["O", 0.0808, 0.9866, 0.81], ["O", 0.0723, 0.349, 0.1509], ["Zr", 0.2573, 0.3148, 0.125], ["O", 0.9912, 0.6288, 0.7484], ["O", 0.8678, 0.8955, 0.7453], ["Zr", 0.568, 0.2484, 0.3426], ["Zr", 0.8205, 0.4763, 0.3889], ["O", 0.6555, 0.0849, 0.2918], ["O", 0.2599, 0.9548, 0.4037], ["O", 0.1722, 0.6109, 0.0949], ["Zr", 0.5648, 0.6942, 0.9266], ["Zr", 0.9483, 0.9043, 0.0894], ["O", 0.6832, 0.966, 0.5139], ["Zr", 0.2776, 0.8721, 0.9786], ["O", 0.9656, 0.7754, 0.9253], ["O", 0.0108, 0.208, 0.9199], ["Zr", 0.0456, 0.8286, 0.7453], ["O", 0.1624, 0.5212, 0.4445], ["O", 0.7659, 0.2127, 0.9467], ["O", 0.5669, 0.378, 0.9422], ["O", 0.716, 0.354, 0.3089], ["Zr", 0.7147, 0.1, 0.1004], ["Zr", 0.495, 0.9717, 0.2319], ["O", 0.5239, 0.8183, 0.7875], ["O", 0.6896, 0.5906, 0.299], ["O", 0.9425, 0.5959, 0.3039], ["O", 0.3632, 0.3115, 0.4716], ["O", 0.0256, 0.0034, 0.2511], ["Zr", 0.0869, 0.4995, 0.2788], ["O", 0.4715, 0.7941, 0.4917], ["O", 0.9019, 0.6137, 0.5301], ["O", 0.5816, 0.8164, 0.271], ["Zr", 0.0827, 0.6136, 0.9312], ["Zr", 0.9061, 0.3263, 0.0246], ["O", 0.1066, 0.1965, 0.456], ["O", 0.3566, 0.66, 0.3234], ["O", 0.2088, 0.1801, 0.2417], ["O", 0.9051, 0.7418, 0.1418], ["O", 0.5741, 0.1006, 0.7462], ["O", 0.5599, 0.0039, 0.0749], ["Zr", 0.4289, 0.9765, 0.7304], ["O", 0.4875, 0.411, 0.281], ["Zr", 0.973, 0.7504, 0.4283], ["Ga", 0.6676, 0.0996, 0.6058], ["O", 0.0498, 0.4028, 0.6451], ["Zr", 0.0193, 0.1925, 0.2828], ["O", 0.3927, 0.7335, 0.0077], ["Zr", 0.2763, 0.1389, 0.4308], ["O", 0.975, 0.3702, 0.3653], ["O", 0.734, 0.6601, 0.832], ["O", 0.3155, 0.6063, 0.5818], ["Zr", 0.367, 0.491, 0.4175], ["O", 0.792, 0.7861, 0.3693], ["O", 0.3302, 0.8391, 0.6491], ["Zr", 0.3576, 0.6093, 0.1437], ["O", 0.2956, 0.3105, 0.7264], ["O", 0.8468, 0.9951, 0.966], ["O", 0.1127, 0.7476, 0.5757], ["O", 0.8816, 0.1932, 0.1562], ["O", 0.7939, 0.9423, 0.1928], ["O", 0.2675, 0.4549, 0.2478], ["O", 0.0362, 0.1858, 0.695], ["Ga", 0.8049, 0.8104, 0.8757], ["O", 0.3634, 0.0971, 0.5964], ["O", 0.9492, 0.9161, 0.4842], ["Zr", 0.6676, 0.2925, 0.8119], ["O", 0.7924, 0.4509, 0.0896], ["O", 0.4246, 0.125, 0.3143], ["O", 0.0176, 0.4425, 0.9274], ["Zr", 0.9244, 0.0825, 0.8105], ["O", 0.3797, 0.4537, 0.0501], ["O", 0.8051, 0.1707, 0.68], ["Zr", 0.6215, 0.7111, 0.4308], ["O", 0.6953, 0.8018, 0.0068]]}, "run_times": ["r²SCAN and HSE06 on the channel's crystal in our DFT code (8 atoms): 15 s on 16 vCPUs (AMD EPYC).", "melt, quench and vibrations of the glass with PET-MAD, 6 runs (103 atoms): 2,707 to 3,228 s each on 4 vCPUs (AMD EPYC).", "r²SCAN relaxation of the glass in our DFT code, 6 runs (103 atoms): 132 to 308 s each on 16 vCPUs (AMD EPYC).", "levels of the glass in our DFT code, once with HSE06 and twice with dielectric-dependent PBE0, 6 runs (103 atoms): 269 to 403 s each on 16 vCPUs (AMD EPYC, Intel Xeon).", "melt and quench of the insulator on the channel with PET-MAD, 10 runs (218 atoms): 753 to 1,411 s each on 16 vCPUs (AMD EPYC, Intel Xeon).", "r²SCAN relaxation of the stack in our DFT code, 10 runs (218 atoms): 116 to 218 s each on 16 vCPUs (AMD EPYC)."]}